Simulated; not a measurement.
{"step": "Ti(CH3C(CH3)O)* → Ti* + CH3C(CH3)O*", "face": "TiN(100)", "about": "Part of a network of reactions for the thermal atomic layer deposition of TiN on itself. The slab was cut from the crystal at rev-vdW-DF2's lattice (a = 4.230 Å), and is 6.4 Å thick, with its lowest 50% of atoms held and N and Ti outermost. In rev-vdW-DF2 it had the lowest surface energy of 6 endings with the film's own formula, of 6 low-index faces that aren't polar, each in its smallest cell. In rev-vdW-DF2's tests of this slab with Cl, CO and an adatom, a finer k-mesh than the energies' moved an energy of adsorption by up to 0.03 eV (1.4%), a wider cell (where the site was the same) by 0.010 eV (0.5%), and more held layers by 0.12 eV (6.2%), where the percentages are of those energies' mean size. Its low work function can bring the program's warning of density in the vacuum, but 7.5 Å more vacuum moved the energies of NH₃, NH₂ and Br by under 0.001 eV (0.1% of their binding). Vibrations are taken on a rigid slab, so by the reduced mass the stretch of a bond to one of its N, other than H's, can be a quarter or more too low.", "method": "Plane-wave PAW DFT in our DFT code. rev-vdW-DF2 made the structures and vibrations, from starts that learned potentials proposed, and r²SCAN+rVV10, optB88-vdW and RPBE are single points on those structures. optB88-vdW is close kin to rev-vdW-DF2, so their agreement shows little, and RPBE has no dispersion, so it binds large fragments too weakly. A star marks what is adsorbed. Each fragment is alone in its cell on a clean face, where a film that grows is crowded and rough. Energies are electronic, with no zero-point energy unless they say so. The slab is Ti48N48, with its lowest 48 atoms held, in a cell of 1.07 nm² by 25 Å, with a dipole correction. Its k-mesh is 2×2 shifted for structures and 3×3 for energies, which are extrapolated from a Gaussian smearing of 0.2 eV. Each energy had a search for lower electronic states. rev-vdW-DF2's also tested for a magnet, and the other methods have spin only where it found one. Wavenumbers are with the slab held still, so by the reduced mass the stretch of a bond to one of its atoms is too low, by up to about half where that atom is much the lighter. Reactants and products are each at their lowest found, and apart, from runs that aren't among those timed here. Atoms count as bonded within 1.22 times the sum of their covalent radii plus 0.1 Å, and hollows of different stacking aren't told apart.", "search": "The learned potential PET-MAD began 18 scans and 40 guesses with the bonds half made, and refined the lowest, which it also tried at 24 other places. Another learned potential climbed from 32 copies of the lowest tops. DFT tried 2 of the lowest paths, and a lower one may exist. Moves between sites and conformers are taken to be faster than the step. One calculator jumped between all these structures, which is the likely cause of any warning on its trajectory's energy.", "known_errors": ["Against 15 barriers of small molecules on Ru, Rh, Ir and NiAl, derived from measurements (three are those of functionals that match molecular beams, one of them RPBE), the mean absolute error was 0.41 eV (46% of the mean size) in rev-vdW-DF2, 0.50 (55%) in r²SCAN+rVV10, 0.35 (39%) in optB88-vdW and 0.16 (18%) in RPBE. On average rev-vdW-DF2 put the 7 from the gas 0.56 eV (77%) too low, the 5 splittings on the surface 0.29 eV (31%) too low and the 3 recombinations 0.28 eV (22%) too high. In rev-vdW-DF2, 29 differences between them of over 0.2 eV (0.87 on average) were 58% off, and 86% had the right sign. So rev-vdW-DF2 missed our pass mark (0.2 eV and 25%, with differences under 50% off and 85% right in sign). RPBE met it. Trends between faces are barely tested. No measured case had a halogen, a precursor or a large ligand, or was on Mo or a silicide.", "In all 26 whole reactions that were checked against tabulated enthalpies (of metal halides, carbonyls and RuO₄), all four methods put the way from the gaseous precursor to the film too far uphill, by a mean 1.6 to 1.9 eV a molecule (47% to 57% of the mean size). Their spread doesn't show this error, and how it's shared among the steps is unknown.", "A random 162 steps were searched again on PET-MAD alone, about three times as hard and from another seed. In rev-vdW-DF2 its top was over 0.1 eV lower (about 14% of a typical barrier) in 24, and that much higher in 11. Only 10 of the lower ones were converged saddles that lead to the products, and those were at most 0.5 eV lower.", "As a test of the program alone, VASP made r²SCAN+rVV10 single points on the same structures for 1099 steps of smaller fragments without spin. Its barriers differed from our DFT code's by a mean 0.004 eV (0.6% of their mean size), and by at most 0.03."], "outcome": "The top is a saddle that was converged on DFT's forces, with a negative curvature along its mode. DFT relaxations from its two sides gave the structures before and after it. Those could stop at 0.05 eV/Å, so either may be a shelf and no true minimum.", "top_above_the_reactants_eV": {"rev-vdW-DF2": 1.78, "r²SCAN+rVV10": 2.0, "optB88-vdW": 1.77, "RPBE": 1.91, "range": "0.23 eV, 12% of their mean size (0.23 eV without RPBE)"}, "reaction_energy_eV": {"rev-vdW-DF2": 1.55, "r²SCAN+rVV10": 1.61, "optB88-vdW": 1.49, "RPBE": 1.83, "range": "0.34 eV, 21% of their mean size (0.12 eV without RPBE)", "signs": "agree"}, "rates": {"about": "By transition-state theory, at kT/h over the highest in free energy of the top and the two sides, with no tunnelling, diffusion or count of equivalent paths. Where two fragments meet, a constant is per site, and is to be multiplied by both coverages. The adsorbate's atoms vibrate harmonically on a rigid slab, with imaginary modes and those under 50 cm⁻¹ raised to that, which understates the entropy of what is loosely bound.", "°C": [200, 300, 400], "forward": {"rev-vdW-DF2_zero_point_change_to_the_top_eV": -0.04, "rev-vdW-DF2_prefactor_over_the_top_at_300_°C_per_s": "6.1e+13", "log10_rate_constant_per_s": {"rev-vdW-DF2": [-4.8, -1.5, 0.6], "r²SCAN+rVV10": [-7.1, -3.4, -0.8], "optB88-vdW": [-4.6, -1.4, 0.9], "RPBE": [-7.3, -3.9, -1.4], "range": [2.7, 2.5, 2.3], "range_without_RPBE": [2.5, 2.0, 1.7]}}, "backward": {"rev-vdW-DF2_zero_point_change_to_the_top_eV": -0.04, "rev-vdW-DF2_prefactor_over_the_top_at_300_°C_per_s": "4.9e+14", "log10_rate_constant_per_s": {"rev-vdW-DF2": [12.6, 13.1, 13.1], "r²SCAN+rVV10": [10.8, 11.6, 12.1], "optB88-vdW": [12.0, 12.6, 13.0], "RPBE": [13.0, 13.1, 13.1], "range": [2.2, 1.5, 1.0], "range_without_RPBE": [1.8, 1.5, 1.0]}}}, "in_rev-vdW-DF2": {"apart": {"Ti(CH3C(CH3)O)*": "Ti to 1 N and 4 Ti; O to 1 Ti", "Ti*": "Ti to 2 N and 2 Ti", "CH3C(CH3)O*": "C to 1 Ti; O to 1 Ti"}, "along_the_path": {"before": {"eV_against_the_top_on_the_structures_mesh": -1.39, "parting_Ti1–O11_Å": 1.81, "bonded": "Ti to 1 N and 4 Ti; C to 1 Ti; O to 1 Ti"}, "top": {"eV_against_the_top_on_the_structures_mesh": 0.0, "parting_Ti1–O11_Å": 3.25, "bonded": "Ti to 2 N and 2 Ti; O to 1 Ti"}, "after": {"eV_against_the_top_on_the_structures_mesh": -0.09, "parting_Ti1–O11_Å": 3.57, "bonded": "Ti to 2 N and 2 Ti; O to 1 Ti"}}, "at_the_top": {"bonds_to_the_slab_Å": {"Ti1–N(s)": [2.0, 2.04], "Ti1–Ti(s)": [2.43, 2.45], "O11–Ti(s)": [2.23]}, "own_bonds_Å": {"C2–C6": 1.5, "C6–C7": 1.49, "C6–O11": 1.26}, "bader_charge_e": 0.49, "bader_charges_e": {"Ti1": 0.77, "C2": -0.02, "C6": 0.84, "C7": -0.01, "O11": -1.21}, "work_function_eV": {"clean": 3.17, "with_it": 2.66}, "d_band_centre_of_the_bonded_atoms_when_clean_eV": 0.79, "moment_of_the_cell_μB": 0.28, "largest_move_of_a_slab_atom_Å": 0.22, "wavenumbers_cm-1": "79i 48 52 57 81 111 132 153 165 201 305 382 400 493 784 828 906 1001 1025 1217 1310 1320 1391 1401 1405 1421 1487 2791 2800 2963 2979 3039 3044", "structure_Å": "Ti1 0.00 0.00 1.59; C2 -4.65 -0.47 3.13; H3 -5.59 -0.59 2.53; H4 -4.98 -0.37 4.17; H5 -4.13 0.44 2.80; C6 -3.79 -1.68 2.91; C7 -4.26 -3.00 3.43; H8 -3.44 -3.72 3.47; H9 -5.02 -3.39 2.71; H10 -4.77 -2.92 4.40; O11 -2.76 -1.62 2.20; Ti(s) -1.36 1.00 -0.16; Ti(s) 1.48 -0.90 -0.14; N(s) 0.83 1.20 0.16; N(s) -0.71 -1.14 0.10; Ti(s) -2.87 -1.63 -0.03"}}, "run_times": ["a search for a fragment's poses with the learned potential PET-MAD (107 atoms): 769 s on 16 vCPUs (Intel Xeon).", "a search for a step's saddles with the learned potential PET-MAD (107 atoms): 2,169 s on 16 vCPUs (Intel Xeon).", "rev-vdW-DF2 search for a saddle and its ends in our DFT code, with the learned potential PET-MAD choosing the steps, 2 runs (107 atoms): 206 to 1,999 s each on 16 vCPUs (AMD EPYC, Intel Xeon).", "rev-vdW-DF2 relaxation of a slab in our DFT code (96 atoms): 72 s on 16 vCPUs (Intel Xeon).", "rev-vdW-DF2 single point on a slab in our DFT code, with a search for lower electronic states, 3 runs (96 to 107 atoms): 53 to 605 s each on 16 vCPUs (AMD EPYC, Intel Xeon).", "r²SCAN+rVV10 single point on a slab in our DFT code, with a search for lower electronic states (96 atoms): 141 s on 16 vCPUs (AMD EPYC).", "optB88-vdW single point on a slab in our DFT code, with a search for lower electronic states (96 atoms): 53 s on 16 vCPUs (AMD EPYC).", "RPBE single point on a slab in our DFT code, with a search for lower electronic states (96 atoms): 125 s on 16 vCPUs (Intel Xeon).", "searches for saddles and their ends with a learned potential, and not DFT (107 atoms): 52 s on one shared H100.", "r²SCAN+rVV10 single point on a slab in our DFT code, with a search for lower electronic states (107 atoms): 979 s on 32 vCPUs (AMD EPYC).", "optB88-vdW single point on a slab in our DFT code, with a search for lower electronic states (107 atoms): 300 s on 32 vCPUs (Intel Xeon).", "RPBE single point on a slab in our DFT code, with a search for lower electronic states (107 atoms): 164 s on 32 vCPUs (AMD EPYC).", "rev-vdW-DF2 force constants of an adsorbate by finite differences in our DFT code, 2 runs (107 atoms): 804 to 1,159 s each on 16 vCPUs (Intel Xeon)."]}